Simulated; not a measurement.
{"formula": "TlTc(SO4)2", "space_group": "R-3", "property": "magnetic ground state among collinear orders", "method": {"name": "r²SCAN", "program": "dft", "known_error": "On insulators without a U in our tests, it told rightly whether a magnet has a net moment or is an antiferromagnet in 124 of 135, missed measured ordered moments by 0.4 μB on average, and gave an order to 9 of 22 that really have none. Its competing phases and elements may have used any of our builds. Put on one zero, their energies agreed within 0.13 meV per atom in nine of ten, but about one magnetic run in fifty ended in another state."}, "notes": ["The moments are spins alone, and a site's is that within a sphere whose radius is about 0.4 of its atom's shortest bond. That holds only a third to three quarters of a 4d or 5d ion's spin.", "The values with spin–orbit coupling rest on a further run, with no atom moved and the spins started along c. All the others leave it out."], "caution": "Some of these results are doubtful; see the notes after them.", "structure": {"cell": {"a": 4.825, "c": 25.203}, "sites": [["Tl", "3a", 0, 0, 0], ["Tc", "3b", 0, 0, 0.5], ["S", "6c", 0, 0, 0.2359], ["O", "6c", 0, 0, 0.2936], ["O", "18f", 0.021, 0.3013, 0.2161]], "relaxed_in": "r²SCAN", "starting_structure": "a calculated one from the Alexandria database"}, "values": {"magnetic_order": "ferromagnetic", "kind_of_order_is_decided_in_this_method": false, "net_moment_μB_per_formula_unit": 2.0, "magnetisation_T": 0.14, "site_moments_μB": {"Tc": 1.23}, "with_spin_orbit": {"sizes_of_spin_moments_μB": {"Tc": 1.23}, "net_spin_moment_μB_per_formula_unit": 2.0}, "without_it_on_the_same_k_points": {"sizes_of_spin_moments_μB": {"Tc": 1.23}, "net_spin_moment_μB_per_formula_unit": 2.0}, "list_of_orders_from_another_structure_or_filling": [{"order": "spins opposed in none of the Tc–Tc pairs at 4.83 Å and all at 8.83 Å", "energy_meV_per_magnetic_atom": 0.0}, {"order": "parallel spins", "energy_meV_per_magnetic_atom": 0}, {"order": "spins opposed in 2/3 of the Tc–Tc pairs at 4.83 Å and none at 8.83 Å", "energy_meV_per_magnetic_atom": 0.6}]}, "ground_state": {"method": "r²SCAN", "program": "dft", "energy_above_hull_meV_per_atom": 21}, "notes_on_the_results": {"notes": ["By their coarse meshes of k-points, the list's energies can be several meV off.", "The runs in the list of orders had another structure, spin state or filling of the orbitals than the ground state, so their energies don't measure the coupling of its spins.", "The lowest orders that were compared lie within 1 meV per magnetic atom of each other, so in this method the crystal would order only below about 10 K, if at all, unless other pairs of spins couple more strongly.", "The magnetic order is undecided, since the lowest states are too close to rank with confidence. One of them has opposed spins and no net moment, and the values are for another.", "This is the lowest state found from 12 collinear starts. The list's distances and energies, per Tc, are from rougher runs with fewer k-points, on one structure close to the final one. With the two compared states relaxed and with the full k-points, the best other state lies within 0.1 meV per Tc of it. In the rougher runs, an opposed order at +0.6 meV per Tc has a gap in r²SCAN that is 0.15 eV wider than parallel spins'.", "Parallel spins gain 162 meV per Tc on leaving the crystal's symmetry, under which the electrons share a degenerate level's orbitals equally. That comes from filling some of those orbitals rather than others, together with the distortion, and mostly from the filling if the atoms hardly move.", "A distortion to a lower symmetry strains the crystal by up to 0.6% and shifts atoms by up to 0.07 Å, which is averaged out in the structure that is given.", "Without a U, the gap in r²SCAN of a compound with moments on an open d shell can be several times too narrow."]}}